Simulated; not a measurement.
{"formula": "YPd7Si2", "space_group": "I4/mmm", "property": "electric field gradients and quadrupole couplings", "method": {"name": "r²SCAN", "program": "our DFT code", "known_error": "In our tests on 74 crystals, 83 quadrupole couplings of various elements lay typically 10% from the measured ones, and within 25% four times in five, though small ones can be far off."}, "notes": ["The gradients are for atoms at rest. Vzz is the tensor's principal value of largest size. A coupling is the size of eQVzz/h, for the isotope's tabulated quadrupole moment Q (Stone, IAEA, INDC(NDS)-0833, 2021). A site's number counts its element's sites in the structure's order."], "caution": "Some of these results are doubtful; see the notes after them.", "structure": {"cell": {"a": 4.004, "c": 20.025}, "sites": [["Y", "2a", 0, 0, 0], ["Pd", "2b", 0, 0, 0.5], ["Pd", "4d", 0, 0.5, 0.25], ["Pd", "8g", 0, 0.5, 0.108], ["Si", "4e", 0, 0, 0.3244]], "relaxed_in": "r²SCAN", "starting_structure": "a calculated one from the Alexandria database"}, "values": {"sites": {"Y": {"Vzz_1e21_V_per_m2": -1.74, "asymmetry": 0.0}, "Pd1": {"Vzz_1e21_V_per_m2": -14.5, "asymmetry": 0.0, "Vzz_axis": "along c", "isotope": "105Pd", "quadrupole_coupling_size_MHz": 231, "highest_NQR_line_MHz": 69.4}, "Pd2": {"Vzz_1e21_V_per_m2": -1.04, "asymmetry": 0.0, "Vzz_axis": "along c", "isotope": "105Pd", "quadrupole_coupling_size_MHz": 16.6, "highest_NQR_line_MHz": 4.97}, "Pd3": {"Vzz_1e21_V_per_m2": -3.01, "asymmetry": 0.1, "Vzz_axis": "at right angles to c", "isotope": "105Pd", "quadrupole_coupling_size_MHz": 48.0, "highest_NQR_line_MHz": 14.4}, "Si": {"Vzz_1e21_V_per_m2": -0.28, "asymmetry": 0.0}}}, "ground_state": {"method": "r²SCAN", "program": "our DFT code", "energy_above_hull_meV_per_atom": 44, "magnetic_order": "none"}, "notes_on_the_results": {"notes": ["By Löwdin's projections, Pd1's d orbitals hold 9.36 electrons, and dxy + dx²−y² − (dxz + dyz)/2 − dz² is −0.02, with z along the axis of Vzz; Pd2's d orbitals hold 9.29 electrons, and dxy + dx²−y² − (dxz + dyz)/2 − dz² is 0.00, with z along the axis of Vzz; Pd3's d orbitals hold 9.32 electrons, and dxy + dx²−y² − (dxz + dyz)/2 − dz² is +0.10, with z along the axis of Vzz. These counts move charge from anions to cations, so they compare only between sites with like neighbours, and to about 0.03 electron. A positive imbalance makes Vzz more positive, but uneven p orbitals, which aren't counted, often outweigh it.", "The gradient at Pd1, Pd2 and Pd3 is what is left of large parts that cancel. In our repeats of gradients over 0.3 × 10²¹ V/m² that passed our other checks, our DFT code's and VASP's sizes differed by over a quarter at 3 of 36 sites of Pd and 12 of 55 of Pt.", "At Y and Si, a coarser mesh of k-points may change the gradient by up to a quarter, or by 0.04 × 10²¹ V/m² where it is small."]}, "run_times": {"this_property": ["Our DFT code, r²SCAN single point with electric field gradients (10 atoms, 2,700 k-points): 17 s on 16 vCPUs (AMD EPYC).", "Our DFT code, r²SCAN single point with electric field gradients (10 atoms, 1,152 k-points): 30 s on 4 vCPUs (AMD EPYC).", "Our DFT code, r²SCAN single point (10 atoms, 675 k-points): 27 s on 4 vCPUs (AMD EPYC).", "Together these used 8.3 vCPU-minutes."]}}